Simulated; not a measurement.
{"property": "binding energies and charge levels of a defect pair", "host": "wurtzite ZnO", "formula": "ZnO", "space_group": "P6_3mc", "defect": "Ag on a site of Zn next to Ga on a site of Zn", "symbol": "Ag_Zn–Ga_Zn", "method": "The defects' values and the gaps are calculated by DFT, and not measured. The main ones are the hybrid HSE06's, with PBE0's and r²SCAN's beside them where those were obtained. The program is the DFT code, a plane-wave PAW code, at 420 eV, with one mean-value k-point in each supercell. In every functional the cell is held at r²SCAN's lattice, and the host's sites and the distances between them are r²SCAN's. At each charge r²SCAN relaxed many starts in the small cell (sites, bonds made or broken, spins and random moves), and the best of those in the main cell. HSE06 then relaxed the best few at the charges that might be stable, with further starts where a carrier might settle on one atom. PBE0, whose gap is wider, relaxed HSE06's lowest states again. Charged cells have Kumagai and Oba's correction (Phys. Rev. B 89, 195205), by our own code, with the static permittivity. Band edges are the perfect crystal's in the same functional, a hybrid's from a coarse mesh plus r²SCAN's change to a fine one, and they aren't shifted to the measured gap. As a check of the size, r²SCAN's lowest structures were relaxed again in the large cell. There is no spin–orbit coupling, dispersion term or vibrational energy. Each run's spin is collinear and fixed. Open shells with no net spin were tried only on dangling bonds in a covalent crystal, or where some moments had turned over by themselves. Holes on separate anions were mostly tried only with parallel spins, so their net spin is undecided.", "known_error": "Against 60 measured levels of pairs, most of them in Si and none a deep one in an oxide, this method's HSE06 missed by 0.09 eV on average and by at most 0.42, so close levels or spins may be in the wrong order, and 14 of the 60 came out metastable or at or beyond a band's edge. Against 18 measured binding energies HSE06 missed by 0.21 eV on average and by at most 0.74, nearly always binding too strongly. Other functionals' values weren't checked against measurements. Levels in wide-gap oxides and nitrides are probably less sure, since they move with the share of exact exchange. The large cell moved about 95% of r²SCAN's levels and bindings by 0.09 eV or less, though it tends to move a layered host's further. Searching 61 defects again, with three times the random moves, found a lower state in HSE06 for 5 of them, by 0.2 to 0.5 eV, and at 7 of 183 stable charges.", "definitions": "The two parts are nearest neighbours of their kinds of site, and an interstitial lies beside its partner or on an atom beside it. A binding energy is the separate parts' energy less the pair's, so it's positive where they attract. At a fixed charge the parts share it in the cheapest way that their counted states allow, which may leave a hole (h⁺) or an electron (e⁻) to the crystal. At a given Fermi level each has its own stable charge, and electrons come and go at that level. A neutral defect is the lowest of its neutral state and its charged ones with their carriers given to the crystal, at the band's edge or self-trapped. Each charge has the lowest sites, shape and spin that were found for it, so a level may join states on unlike sites. Levels are thermodynamic. Stable charges, structures and unlabelled values are HSE06's. A level at or just beyond an edge is of a localised state, and may lie inside the real gap, above all where HSE06's is too narrow. Another functional's values are for the same charges, from its own valence band, and may lie outside its own gap. They're left out where no such state was obtained in it, or its lowest isn't counted. A state isn't counted if a carrier has over 30% of its weight spread on the far half of the atoms, so shallow, hydrogen-like levels are missing, and such a donor or acceptor shows as charged across the gap. Nor is one in which the host breaks down at an extreme charge, by joining its anions with more holes than the parts bring or by further atoms leaving their sites, though most that have a milder charge's shape do count, as do most pairs with v_O at +2. Such states weren't searched in full. A state's energy is its cell's less the perfect cell's, with its electrons exchanged at the valence band's top and no reservoir for its atoms. Its nearest atoms are in Å from its middle. An atom's moment is the spin in its share of the cell, which can be a neighbour's dangling bond's. A small v is a vacancy.", "notes_with_values_in_HSE06_unless_they_name_another_method": [], "band_gap_eV": {"HSE06": 2.53, "PBE0": 3.21, "r2SCAN": 1.24}, "binding_energies": {"at_fixed_charge": [{"reaction": "Ag_Zn(0) + Ga_Zn(+1) → Ag_Zn–Ga_Zn(+1)", "binding_eV": {"HSE06": 0.19, "PBE0": 0.19, "r2SCAN": 0.18, "r2SCAN_in_the_large_cell": 0.17}}, {"reaction": "Ag_Zn(-1) + Ga_Zn(+1) → Ag_Zn–Ga_Zn(0)", "binding_eV": {"HSE06": 0.56, "PBE0": 0.56, "r2SCAN": 0.54, "r2SCAN_in_the_large_cell": 0.52}}], "by_fermi_level_in_HSE06": [{"fermi_level": "the valence band's top", "reaction": "Ag_Zn(+1) + Ga_Zn(+1) + e⁻ → Ag_Zn–Ga_Zn(+1)", "binding_eV": {"HSE06": -0.08}}, {"fermi_level": "mid-gap", "reaction": "Ag_Zn(-1) + Ga_Zn(+1) → Ag_Zn–Ga_Zn(0)", "binding_eV": {"HSE06": 0.56}}, {"fermi_level": "the conduction band's bottom", "reaction": "Ag_Zn(-1) + Ga_Zn(+1) → Ag_Zn–Ga_Zn(0)", "binding_eV": {"HSE06": 0.56}}], "between_neutral_defects_in_HSE06": {"binding_eV": {"HSE06": 1.95}, "with_their_carriers_in_the_crystal": ["Ga_Zn(+1)"]}, "further_apart_in_r2SCAN": {"charge": 0, "about": "Some pairings beyond nearest neighbours, on the nearest pair's kinds of site, each relaxed once at its spin, with no search. A negative energy means that it's bound more strongly.", "pairings": [{"sites_apart_Å": 4.56, "energy_above_the_nearest_pair_eV": {"r2SCAN": 0.19}}, {"sites_apart_Å": 4.56, "energy_above_the_nearest_pair_eV": {"r2SCAN": 0.2}}, {"sites_apart_Å": 4.56, "energy_above_the_nearest_pair_eV": {"r2SCAN": 0.22}}]}}, "stable_charges_in_HSE06": [1, 0], "charge_transition_levels": [{"transition": "(+1/0)", "above_valence_band_eV": {"HSE06": 0.77, "PBE0": 1.13, "r2SCAN": 0.13, "r2SCAN_in_the_large_cell": 0.14}, "below_conduction_band_in_HSE06_eV": 1.76}], "parts_alone": {"Ag_Zn": {"stable_charges_in_HSE06": [1, 0, -1], "charge_transition_levels": [{"transition": "(+1/0)", "above_valence_band_eV": {"HSE06": 0.28, "PBE0": 0.62, "r2SCAN": -0.09, "r2SCAN_in_the_large_cell": -0.07}, "below_conduction_band_in_HSE06_eV": 2.25}, {"transition": "(0/-1)", "above_valence_band_eV": {"HSE06": 1.14, "PBE0": 1.5, "r2SCAN": 0.49, "r2SCAN_in_the_large_cell": 0.5}, "below_conduction_band_in_HSE06_eV": 1.39}]}, "Ga_Zn": {"stable_charges_in_HSE06": [1], "charge_transition_levels": []}}, "states": [{"method": "HSE06", "charge": 2, "stable_for_fermi_levels_eV": null, "net_spin_μB": 2, "structure": "One Ag lies on a 4-fold site of Zn, with 4 O at 2.06 to 2.18 Å. One Ga lies on a 4-fold site of Zn, with 4 O at 1.84 to 1.87 Å. Those two atoms are 3.35 Å apart. Its largest moments, in μB, are 0.60 on Ag, 0.41 on O, 0.40 on O and 0.33 on O.", "energy_eV": {"HSE06": -4737.777}, "of_which_Kumagai_Oba_correction_eV": 0.925}, {"method": "HSE06", "charge": 1, "stable_for_fermi_levels_eV": [0.0, 0.77], "net_spin_μB": 1, "structure": "One Ag lies 0.34 Å from a 4-fold site of Zn, with 4 O at 2.08 to 2.43 Å. One Ga lies on a 4-fold site of Zn, with 4 O at 1.83 to 1.87 Å. Those two atoms are 3.53 Å apart. Its largest moments, in μB, are 0.44 on Ag, 0.22 on O, 0.14 on O and 0.13 on O.", "energy_eV": {"HSE06": -4737.97}, "of_which_Kumagai_Oba_correction_eV": 0.283, "nearest_atoms": ["Ag -1.76 0.07 -0.06", "Ga 1.76 -0.07 0.06", "O 0.34 -1.02 -0.57", "O 3.32 -0.94 -0.51", "O 1.78 1.70 -0.52", "O 1.75 -0.07 1.93", "O -3.31 -1.21 -0.58", "O -1.41 2.06 -0.57", "O -1.53 -0.04 2.08"], "next_state_found": {"method": "HSE06", "higher_by_eV": {"HSE06": 0.03}, "net_spin_μB": 1, "structure": "One Ag lies 0.30 Å from a 4-fold site of Zn, with 4 O at 2.08 to 2.41 Å. One Ga lies on a 4-fold site of Zn, with 4 O at 1.83 to 1.87 Å. Those two atoms are 3.50 Å apart. Its largest moments, in μB, are 0.42 on Ag, 0.24 on O, 0.15 on O and 0.12 on O."}}, {"method": "HSE06", "charge": 0, "stable_for_fermi_levels_eV": [0.77, 2.53], "net_spin_μB": 0, "structure": "One Ag lies on a 4-fold site of Zn, with 4 O at 2.24 to 2.37 Å. One Ga lies on a 4-fold site of Zn, with 4 O at 1.82 to 1.87 Å. Those two atoms are 3.37 Å apart.", "energy_eV": {"HSE06": -4737.197}, "of_which_Kumagai_Oba_correction_eV": 0, "nearest_atoms": ["Ag -1.69 0.00 0.05", "Ga 1.69 0.00 -0.05", "O 0.33 -0.99 -0.73", "O 1.67 1.78 -0.63", "O 3.25 -0.86 -0.63", "O 1.67 0.01 1.82", "O -3.45 -1.08 -0.79", "O -1.56 0.02 2.31", "O -1.57 2.12 -0.76"]}], "search": {"charges_tried": [-2, -1, 0, 1, 2, 3], "r2SCAN_relaxations_in_the_small_cell": 256, "r2SCAN_relaxations_in_the_main_cell": 20, "HSE06_relaxations": 13}, "host_crystal": {"lattice": "relaxed in r²SCAN", "primitive_cell_Å": ["3.2351 0.0000 0.0000", "-1.6176 2.8017 0.0000", "0.0000 0.0000 5.2112"], "atoms_Å": ["Zn 0.0000 1.8678 5.2096", "Zn 1.6176 0.9339 2.6040", "O 0.0000 1.8678 1.9767", "O 1.6176 0.9339 4.5823"], "static_permittivity_in_r2SCAN_xx_yy_zz": [8.8, 8.8, 9.7], "supercells": {"small": {"atoms": 72, "nearest_image_Å": 10}, "main": {"atoms": 140, "nearest_image_Å": 12.4, "matrix": [[2, 4, -1], [1, -3, -1], [-4, -3, -1]], "k_point": [0.23, -0.23, 0.25]}, "large": {"atoms": 280, "nearest_image_Å": 16}}}, "run_times": ["search of many r²SCAN relaxations, four at a time, in the small cell, 9 runs (72 atoms): 346 to 1,486 s each on 16 vCPUs (AMD EPYC).", "r²SCAN relaxation, in the main cell, 25 runs: 40 to 327 s each on 8 vCPUs (AMD EPYC, Intel Xeon).", "HSE06 band edges, in the primitive cell (4 atoms): 8 s on 32 vCPUs (AMD EPYC).", "r²SCAN band edges, in the primitive cell, 2 runs (4 atoms): 5 to 10 s each on 32 vCPUs (AMD EPYC).", "HSE06 relaxation, in the main cell, 14 runs: 5 to 19 s each on one H100.", "r²SCAN relaxation, in the large cell: 57 s on 32 vCPUs (AMD EPYC).", "r²SCAN relaxation, in the large cell, 3 runs: 6 to 13 s each on one H100.", "PBE0 relaxation, in the main cell, 4 runs: 5 to 10 s each on one H100.", "PBE0 band edges, in the primitive cell (4 atoms): 7 s on 32 vCPUs (AMD EPYC)."]}